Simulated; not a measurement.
{"formula": "Ra2AmS6", "space_group": "P4_2/nmc", "property": "refractive index and optical absorption", "method": {"name": "r²SCAN+rVV10 by independent particles, moved to HSE06's gap, without excitons, local fields, phonons or spin–orbit coupling", "program": "dft", "known_error": "We have no test on magnets, and in our tests on 54 other crystals with direct gaps over 1.2 eV, it missed the refractive index measured below the gap by 3% on average."}, "notes": ["Spin–orbit coupling, which is left out, splits a partly filled f shell, and may change the gap and this spectrum markedly.", "The onsets share the error of HSE06's gap. We have no test on such magnets, and in our tests on four magnetic dioxides of actinides HSE06 missed the measured gap by 0.3 eV on average.", "Coordinates of k are in the reciprocal axes of the conventional cell.", "The remaining notes are on the crystal's structure and ground state.", "Nearly all the compounds of Am and Ra from which the hull is built are copies of like elements' compounds, so a missing competing phase is likelier than usual.", "A partly filled 5f shell has several states in r²SCAN, and a calculation can end in one that is up to 0.1 eV per atom above the lowest, with another gap and another ranking of the magnetic orders. In our tests against measurement, r²SCAN bound trivalent americium too weakly, by about 0.8 eV for each Am atom, and tetravalent by 0.4. So it can make americium divalent where it really isn't.", "The ground state's moments on americium are the spins alone, without the orbital moments that spin–orbit coupling brings. In trivalent americium, the usual kind, the orbital moment cancels the spin, so americium may really have no moment.", "r²SCAN puts the filled 5f levels of americium too high and the empty ones too low, so the real gap may be much wider than r²SCAN's.", "The ground state's two gaps alone don't show whether spin–orbit coupling has inverted the bands.", "r²SCAN+rVV10 can choose the wrong magnetic order, or give one to a crystal that really has none."], "caution": "Some of these results are doubtful; see the notes after them.", "structure": {"origin_choice": 2, "cell": {"a": 5.514, "c": 16.05}, "sites": [["Ra", "4c", 0.75, 0.25, 0.1185], ["Am", "2a", 0.75, 0.25, 0.75], ["S", "4d", 0.25, 0.25, 0.2332], ["S", "8g", 0.25, 0.5629, 0.4163]], "relaxed_in": "r²SCAN+rVV10", "starting_structure": "a guess, made by putting other elements into another crystal's structure, with its cell estimated from like compounds, by learned potentials and a fit to DFT's volumes"}, "values": {"refractive_index_at_long_wavelengths": 2.93, "electronic_permittivity": 8.56, "refractive_index_at_589_nm": 1.76, "refractive_index_at_589_nm_by_polarisation": {"across c": 1.43, "along c": 2.28}, "birefringence_at_long_wavelengths": 0.335, "birefringence_at_589_nm": 0.848, "abbe_number": null, "onset_of_direct_absorption_at_1_per_μm_eV": 1.0, "onset_above_band_gap_eV": 0.14, "onset_of_direct_absorption_at_10_per_μm_eV": 1.16, "direct_absorption_at_589_nm_per_μm": 5.2, "efficiency_of_an_ideal_solar_cell_0.5_μm_thick_by_direct_absorption_percent": 25.9}, "ground_state": {"method": "r²SCAN+rVV10", "program": "dft", "energy_above_hull_meV_per_atom": 17, "magnetic_order": "ferromagnetic", "kind_of_order_is_decided_in_this_method": false}, "notes_on_the_results": {"notes": ["Every transition is moved up by 0.66 eV, which makes the least direct gap 0.90 eV, as in HSE06. The band gap in HSE06 is 0.86 eV, and without phonons nothing is absorbed between the two.", "The transition across r²SCAN+rVV10's least direct gap, at a point near k = (0.38, 0, 0.5), is forbidden or nearly so: its Kane energy 2|p|²/m is under 0.01 eV. No transition at that point up to 3.0 eV higher has a mean Kane energy of 1 eV.", "The polarisations' onsets lie close together: their spread, from where one reaches 1 per μm to where all do, is 0.07 eV.", "Up to 8 eV, the mean ε₂, smoothed by 0.1 eV, has peaks of 9.5 at 1.3 eV, 1.8 at 2.4 eV and 3.3 at 3.0 eV.", "Light of 589 nm lies above the direct gap, so the index there is the real part of a complex one, which we haven't tested and which can change fast with the wavelength. The mean index rises by 0.5850 from 656 to 486 nm, for an Abbe number of 1.3, which doesn't count, since the crystal absorbs at or near those wavelengths.", "Sunlight (AM1.5G) offers 52.1 mA/cm² above the band gap of 0.86 eV, of which a film 500 nm thick on a mirror, with no reflection at its front, absorbs 48.7. With only the radiative loss of a perfect absorber with that gap, a film's efficiency would be 25.9%. That is as uncertain as the absorption near the edge.", "The shift exceeds the gap that it corrects, so the strength of the absorption near the edge is uncertain. Where that absorption is strong, the index is uncertain too, even at long wavelengths. In a magnet one shift for all transitions is crude, and those within an ion's own shell, which colour many such crystals, are missing. Local fields, which are strong in a molecule or a molecular ion, would lower the index most along its bonds, and can halve the birefringence. With Am, spin–orbit coupling could lower the edge by anything from almost nothing to about 1.2 eV, and no value from this spectrum is corrected for that. If p, d or f levels of Am form a band edge, spin–orbit coupling mixes them, which can brighten a weak or forbidden transition, though not one that parity forbids. r²SCAN+rVV10 misplaces the f levels of Am, so the transitions from or to them are unreliable.", "The remaining notes are on the crystal's structure and ground state.", "The magnetic order is undecided, since the lowest states are too close to rank with confidence."]}, "run_times": {"this_property": ["HSE06 single point with band energies, 4 runs (18 atoms, 9 k-points, spin-polarised): from 13 min (bands at 10 k-points) to 19 min (bands at 12 k-points) on 32 vCPUs (Intel Xeon), summing to 67 min.", "PBEsol+U single point, 6 runs (18 atoms, 9 k-points, spin-polarised): 32 to 67 s each on 4 vCPUs (Intel Xeon), summing to 5.4 min.", "PBEsol+U search for the lowest filling of the orbitals (18 atoms, 9 k-points, spin-polarised, light settings): 5.4 min on 4 vCPUs (Intel Xeon).", "r²SCAN+rVV10 single point with independent-particle optics, 2 runs (18 atoms, 100 k-points, spin-polarised): 67 s (1 k-point for the optics, 68 empty bands) and 23 min (132 empty bands, k·p interpolation between the k-points) on 16 vCPUs (Intel Xeon).", "Together these used 43 vCPU-hours."]}}